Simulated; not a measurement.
{"material": "amorphous Zn₇₇Al₂₃ oxide", "family": "amorphous oxide semiconductors", "design": {"base": "Zn", "second": "Al", "second_percent": 23, "third": null, "third_percent": 0, "fourth": null, "fourth_percent": 0}, "nominal_atomic_percent": {"Al": 10.87, "O": 52.72, "Zn": 36.41}, "method": "One cell of this glass, which learned potentials quenched from the melt and DFT then relaxed. One cell's values scatter about the glass's. Springs kept the hot anions from pairing. So fast a quench leaves more disorder than a real glass has, and the composition may really crystallise or unmix. VASP then calculated the cells in r²SCAN+rVV10 at one k-point, without spin. A cell counts as relaxed if no force is over 0.15 eV/Å. A learned potential proposes how the ions follow a strain or a field, and directions in which it slides are pinned. That can leave one cell's modulus a fifth too high. The moduli are Voigt's averages, an upper bound. Neighbours are counted within 1.32 times the cation's usual distance to its three nearest anions, and their means are over the cations. The mean bond length averages each kind of bond's median. The formation energy is from the elements' crystals and molecules, whose runs had their own cutoff and k-meshes, with no correction. The electrons' responses are plain r²SCAN's. The spectrum is of independent electrons on a finer mesh, with the empty bands raised by HSE06's shift. Tauc's line is fitted where α is 30,000 to 200,000 per cm, and no gap is given where it ends well below the cells' lowest transitions. The index is at 633 nm, from ε∞ in a finite field, with that spectrum's dispersion.", "check_against_measurements": {"summary": "Against measurements on dense films and bulk glasses of oxides and oxynitrides, this method's mean error, and its root-mean-square error in a change, were: density 1% low and 5% (45 cases); Young's modulus 18% low and 21% (29 cases); index 1% high and 3% (34 cases); dielectric constant κ 3% low and 37% (76 cases); Tauc gap 13% low and 23% (31 cases, and 1 with no value). Over amorphous materials of all sorts, they were 1% high and 2% for 50 bond lengths, and 1% high and 13% for 53 coordination numbers. No formation energy or thermal conductivity was compared.", "properties": {"density": {"bar": "met", "least_change_taken_as_resolved": "12%"}, "Young's modulus": {"bar": "missed, with an error in a change of 21% (23% among films), against a bar of 11% and 64% for predicting no change", "least_change_taken_as_resolved": "26%"}, "refractive index": {"bar": "missed, with an error in a change of 4.1% among films, against a bar of 3.5% and 19% for predicting no change", "least_change_taken_as_resolved": "7%"}, "dielectric constant κ": {"bar": "missed, with an error in a change of 37% (45% among films), against a bar of 15% and 90% for predicting no change", "least_change_taken_as_resolved": "57%"}, "mean bond length": {"bar": "missed, with an error in a change of 2.7% among films, against a bar of 2% and 22% for predicting no change", "least_change_taken_as_resolved": "4%"}, "mean coordination number": {"bar": "missed, with an error in a change of 13% (15% among films), against a bar of 10% and 69% for predicting no change", "least_change_taken_as_resolved": "17%"}}}, "atoms_in_the_cell": {"Al": 10, "O": 51, "Zn": 36}, "density_g_per_cm3": 4.96, "youngs_modulus_gpa": 93.402, "mean_coordination": 4.196, "mean_bond_length_angstrom": 1.942, "formation_energy_ev_per_atom": -1.974, "bulk_modulus_gpa": 93.114, "shear_modulus_gpa": 35.039, "failures": [], "structure_from_the_learned_potential": {"cubic_cell_side_angstrom": 10.555, "positions_angstrom": {"Al": [[0.399, 8.285, 9.275], [5.846, 7.404, 6.742], [6.188, 7.696, 9.733], [9.691, 0.18, 0.597], [5.303, 4.079, 0.997], [9.191, 0.294, 8.428], [0.829, 5.675, 0.631], [2.07, 1.187, 1.399], [6.18, 10.19, 8.804], [10.267, 6.861, 6.508]], "O": [[8.761, 9.64, 1.657], [8.999, 5.669, 6.119], [0.046, 3.971, 7.81], [7.001, 2.184, 3.933], [2.691, 0.766, 3.0], [3.252, 1.089, 0.095], [3.039, 5.112, 7.291], [1.523, 5.586, 2.247], [4.399, 2.956, 2.011], [2.48, 2.29, 8.272], [0.616, 7.416, 0.244], [0.282, 6.909, 8.164], [6.517, 3.095, 6.755], [3.931, 5.502, 4.305], [4.795, 3.84, 9.826], [7.803, 4.041, 9.048], [5.996, 9.308, 10.365], [2.186, 5.208, 10.125], [0.842, 0.0, 0.991], [8.267, 10.129, 4.396], [0.957, 6.218, 5.385], [5.912, 5.673, 7.04], [4.167, 2.686, 5.126], [9.72, 9.542, 9.519], [4.556, 7.002, 9.421], [5.507, 0.096, 5.111], [9.661, 4.113, 3.522], [6.137, 8.039, 2.679], [1.517, 2.83, 1.208], [4.613, 5.577, 1.552], [5.788, 0.358, 2.228], [2.351, 10.435, 5.662], [9.961, 8.554, 6.195], [4.502, 10.216, 8.123], [9.957, 4.639, 0.396], [1.36, 3.011, 5.526], [9.103, 1.656, 1.655], [6.646, 5.162, 4.074], [6.505, 8.3, 8.114], [4.112, 7.866, 6.474], [0.885, 8.521, 3.282], [10.332, 0.668, 7.196], [6.291, 1.304, 9.736], [9.074, 7.151, 3.172], [6.949, 7.91, 5.493], [7.045, 3.809, 1.23], [9.287, 1.474, 9.736], [1.814, 9.206, 8.546], [3.326, 8.403, 1.249], [7.596, 0.072, 7.682], [7.345, 6.86, 0.142]], "Zn": [[0.374, 6.53, 3.466], [5.399, 4.296, 5.335], [1.473, 8.742, 1.414], [7.975, 6.458, 4.583], [10.347, 3.251, 1.965], [7.904, 7.899, 1.677], [7.772, 3.798, 3.262], [5.032, 1.239, 0.706], [8.178, 9.353, 6.216], [8.062, 5.149, 0.12], [2.727, 3.205, 10.088], [5.073, 1.731, 3.54], [7.718, 2.168, 0.327], [3.111, 3.276, 6.657], [2.934, 6.324, 5.71], [6.69, 1.499, 5.747], [9.584, 9.086, 3.489], [2.107, 9.734, 3.907], [3.143, 4.567, 2.728], [9.679, 3.417, 9.345], [0.88, 9.73, 6.698], [3.567, 8.345, 8.382], [0.727, 2.272, 7.246], [4.579, 5.266, 8.464], [6.423, 9.303, 4.091], [4.152, 9.953, 6.189], [7.714, 4.7, 7.193], [2.435, 1.799, 4.578], [6.169, 2.903, 8.636], [10.519, 4.325, 5.232], [5.015, 9.214, 1.541], [2.85, 0.466, 8.862], [1.377, 5.257, 8.306], [5.332, 6.381, 3.215], [7.801, 0.729, 2.841], [3.438, 6.658, 0.48]]}}, "structure_relaxed_by_dft": {"cubic_cell_side_angstrom": 10.481, "positions_angstrom": {"Al": [[0.424, 8.223, 9.14], [5.767, 7.325, 6.707], [5.971, 7.604, 9.776], [9.664, 0.247, 0.612], [5.304, 4.132, 0.956], [9.134, 0.254, 8.391], [0.886, 5.576, 0.529], [2.139, 1.269, 1.539], [6.082, 10.092, 8.791], [10.175, 6.792, 6.409]], "O": [[8.758, 9.622, 1.67], [8.88, 5.646, 6.087], [10.442, 3.884, 7.565], [7.007, 2.213, 3.897], [3.009, 0.631, 2.926], [3.12, 1.328, 0.055], [2.989, 5.048, 7.179], [1.705, 5.72, 2.078], [4.438, 2.966, 1.925], [2.461, 2.189, 8.028], [0.82, 7.35, 0.144], [0.251, 6.834, 8.068], [6.496, 3.047, 6.674], [3.818, 5.366, 4.187], [4.838, 3.844, 9.702], [7.774, 4.012, 8.999], [5.818, 9.243, 10.36], [2.055, 4.862, 9.918], [0.893, 0.13, 1.017], [8.209, 10.121, 4.426], [0.93, 6.127, 5.312], [5.802, 5.614, 7.063], [4.08, 2.642, 4.971], [9.692, 9.463, 9.499], [4.266, 7.011, 9.554], [5.5, 0.109, 5.088], [9.574, 4.323, 3.535], [6.095, 7.989, 2.711], [1.61, 2.846, 2.078], [4.769, 5.681, 1.435], [5.852, 0.443, 2.16], [2.366, 10.2, 5.411], [9.867, 8.463, 6.061], [4.418, 10.171, 8.092], [9.92, 4.568, 0.407], [1.286, 2.855, 5.362], [9.066, 1.711, 1.636], [6.564, 5.143, 4.102], [6.281, 8.206, 8.142], [4.051, 7.792, 6.384], [0.881, 8.473, 3.325], [10.206, 0.564, 7.081], [6.246, 1.287, 9.68], [9.006, 7.145, 3.112], [6.913, 7.843, 5.514], [7.034, 3.828, 1.225], [9.278, 1.476, 9.653], [1.78, 9.167, 8.412], [3.24, 8.498, 1.836], [7.525, 0.001, 7.701], [7.3, 6.864, 0.115]], "Zn": [[0.378, 6.448, 3.371], [5.341, 4.185, 5.28], [1.272, 8.734, 1.439], [7.932, 6.421, 4.513], [10.228, 3.241, 2.107], [7.85, 7.904, 1.658], [7.703, 3.844, 3.211], [4.96, 1.333, 0.706], [8.111, 9.283, 6.222], [8.04, 5.162, 0.12], [2.91, 3.154, 9.713], [5.05, 1.68, 3.512], [7.667, 2.198, 0.304], [3.02, 3.259, 6.44], [2.894, 6.275, 5.594], [6.784, 1.456, 5.666], [9.56, 9.045, 3.592], [2.583, 9.323, 3.625], [2.949, 4.209, 2.801], [9.64, 3.417, 9.219], [0.874, 9.637, 6.424], [3.51, 8.273, 8.273], [0.684, 2.156, 7.106], [4.416, 5.335, 8.472], [6.396, 9.215, 4.124], [4.116, 9.956, 6.168], [7.61, 4.696, 7.154], [2.352, 1.592, 4.455], [6.148, 2.861, 8.534], [10.387, 4.236, 5.29], [5.003, 9.256, 1.651], [2.731, 0.429, 8.818], [1.306, 5.162, 8.131], [5.258, 6.305, 3.206], [7.782, 0.738, 2.813], [3.311, 6.762, 0.958]]}}, "run_times": ["melt and quench on the learned potential PET-MAD-S 1.6 (with VASP's single points, to correct its pressure), 6 runs (95 to 104 atoms): 1,717 to 14,070 s each on 16 vCPUs (AMD EPYC, Intel Xeon).", "r²SCAN+rVV10 relaxation in VASP, 6 runs (95 to 104 atoms): 644 to 4,252 s each on 16 vCPUs (AMD EPYC, Intel Xeon).", "r²SCAN response to a field in VASP, 4 runs (95 to 104 atoms): 1,596 to 3,173 s each on 16 vCPUs (AMD EPYC).", "r²SCAN+rVV10 force constants in VASP, 4 runs (95 to 104 atoms): 983 to 1,732 s each on 16 vCPUs (AMD EPYC, Intel Xeon).", "r²SCAN+rVV10 elastic constants in VASP, 6 runs (95 to 104 atoms): 2,163 to 2,926 s each on 16 vCPUs (AMD EPYC).", "HSE06 levels in VASP, 4 runs (95 to 104 atoms): 198 to 348 s each on 16 vCPUs (AMD EPYC, Intel Xeon).", "r²SCAN optical spectrum in VASP, 4 runs (95 to 104 atoms): 833 to 2,209 s each on 16 vCPUs (AMD EPYC, Intel Xeon)."]}